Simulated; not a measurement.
{"step": "SiBr3Cl* → SiBr2Cl* + Br*", "face": "C54-TiSi₂(111)", "about": "Part of a network of reactions for the thermal atomic layer deposition of TiSi2 on itself. The slab was cut from the crystal at rev-vdW-DF2's lattice (a = 4.805, b = 8.267, c = 8.541 Å), and is 6.9 Å thick, with its lowest 42% of atoms held and Si outermost. In rev-vdW-DF2 it had the lowest surface energy of 26 endings of 9 low-index faces that aren't polar, each in its smallest cell, at chemical potentials midway between those of the film's equilibria with its two neighbouring solids. In rev-vdW-DF2's tests of this slab with Cl, CO and an adatom, a finer k-mesh than the energies' moved an energy of adsorption by up to 0.01 eV (1.1%), a wider cell (where the site was the same) by 0.006 eV (0.5%), and more held layers by 0.04 eV (3.5%), where the percentages are of those energies' mean size. The film is taken to be this form of the crystal, though it may grow in another, or be amorphous.", "method": "Plane-wave PAW DFT in our DFT code. rev-vdW-DF2 made the structures and vibrations, from starts that learned potentials proposed, and r²SCAN+rVV10, optB88-vdW and RPBE are single points on those structures. optB88-vdW is close kin to rev-vdW-DF2, so their agreement shows little, and RPBE has no dispersion, so it binds large fragments too weakly. A star marks what is adsorbed. Each fragment is alone in its cell on a clean face, where a film that grows is crowded and rough. Energies are electronic, with no zero-point energy unless they say so. The slab is Ti24Si48, with its lowest 30 atoms held, in a cell of 1.36 nm² by 25 Å, with a dipole correction. Its k-mesh is 2×2 shifted for structures and 3×3 for energies, which are extrapolated from a Gaussian smearing of 0.2 eV. Each energy had a search for lower electronic states. rev-vdW-DF2's also tested for a magnet, and the other methods have spin only where it found one. Wavenumbers are with the slab held still, so by the reduced mass the stretch of a bond to one of its atoms is too low, by up to about half where that atom is much the lighter. Reactants and products are each at their lowest found, and apart, from runs that aren't among those timed here. For a metal complex that any cycle doses, a whole silane, H2, O2, O3 and N2O, that is only among the forms in which it lands from the gas. Free molecules and solids were relaxed in rev-vdW-DF2 too, in cells and meshes of their own, and each method has one cutoff for them and the slab. Atoms count as bonded within 1.22 times the sum of their covalent radii plus 0.1 Å, and hollows of different stacking aren't told apart.", "search": "The learned potential PET-MAD began 18 scans and 40 guesses with the bonds half made, and refined the lowest, which it also tried at 24 other places. Another learned potential climbed from 32 copies of the lowest tops. DFT tried 3 of the lowest paths, and a lower one may exist. Moves between sites and conformers are taken to be faster than the step. One calculator jumped between all these structures, which is the likely cause of any warning on its trajectory's energy.", "known_errors": ["Against 15 barriers of small molecules on Ru, Rh, Ir and NiAl, derived from measurements (three are those of functionals that match molecular beams, one of them RPBE), the mean absolute error was 0.41 eV (46% of the mean size) in rev-vdW-DF2, 0.50 (55%) in r²SCAN+rVV10, 0.35 (39%) in optB88-vdW and 0.16 (18%) in RPBE. On average rev-vdW-DF2 put the 7 from the gas 0.56 eV (77%) too low, the 5 splittings on the surface 0.29 eV (31%) too low and the 3 recombinations 0.28 eV (22%) too high. In rev-vdW-DF2, 29 differences between them of over 0.2 eV (0.87 on average) were 58% off, and 86% had the right sign. So rev-vdW-DF2 missed our pass mark (0.2 eV and 25%, with differences under 50% off and 85% right in sign). RPBE met it. Trends between faces are barely tested. No measured case had a halogen, a precursor or a large ligand, or was on Mo or a silicide.", "A random 162 steps were searched again on PET-MAD alone, about three times as hard and from another seed. In rev-vdW-DF2 its top was over 0.1 eV lower (about 14% of a typical barrier) in 24, and that much higher in 11. Only 10 of the lower ones were converged saddles that lead to the products, and those were at most 0.5 eV lower.", "As a test of the program alone, VASP made r²SCAN+rVV10 single points on the same structures for 1099 steps of smaller fragments without spin. Its barriers differed from our DFT code's by a mean 0.004 eV (0.6% of their mean size), and by at most 0.03."], "outcome": "The top is a saddle that was converged on DFT's forces, with a negative curvature along its mode. DFT relaxations from its two sides gave the structures before and after it. Those could stop at 0.05 eV/Å, so either may be a shelf and no true minimum.", "top_above_the_reactants_eV": {"rev-vdW-DF2": 0.36, "r²SCAN+rVV10": 0.5, "optB88-vdW": 0.41, "RPBE": 0.63, "range": "0.27 eV, 57% of their mean size (0.14 eV without RPBE)"}, "top_above_the_free_molecule_eV": {"rev-vdW-DF2": -0.11, "r²SCAN+rVV10": 0.02, "optB88-vdW": -0.18, "RPBE": 0.89, "range": "1.07 eV, 357% of their mean size (0.20 eV without RPBE)", "signs": "differ, but only by RPBE's"}, "reaction_energy_eV": {"rev-vdW-DF2": -1.02, "r²SCAN+rVV10": -0.89, "optB88-vdW": -0.92, "RPBE": -0.56, "range": "0.46 eV, 54% of their mean size (0.13 eV without RPBE)", "signs": "agree"}, "rates": {"about": "By transition-state theory, at kT/h over the highest in free energy of the top and the two sides, with no tunnelling, diffusion or count of equivalent paths. Where two fragments meet, a constant is per site, and is to be multiplied by both coverages. The adsorbate's atoms vibrate harmonically on a rigid slab, with imaginary modes and those under 50 cm⁻¹ raised to that, which understates the entropy of what is loosely bound.", "°C": [200, 300, 400], "forward": {"rev-vdW-DF2_zero_point_change_to_the_top_eV": -0.02, "rev-vdW-DF2_prefactor_over_the_top_at_300_°C_per_s": "3.9e+12", "log10_rate_constant_per_s": {"rev-vdW-DF2": [9.0, 9.6, 10.1], "r²SCAN+rVV10": [7.5, 8.4, 9.1], "optB88-vdW": [8.4, 9.2, 9.7], "RPBE": [6.1, 7.3, 8.1], "range": [2.9, 2.3, 2.0], "range_without_RPBE": [1.5, 1.2, 1.0]}}, "backward": {"rev-vdW-DF2_zero_point_change_to_the_top_eV": 0.0, "rev-vdW-DF2_prefactor_over_the_top_at_300_°C_per_s": "2.3e+12", "log10_rate_constant_per_s": {"rev-vdW-DF2": [-2.4, 0.2, 2.0], "r²SCAN+rVV10": [-2.5, 0.1, 1.9], "optB88-vdW": [-1.9, 0.6, 2.3], "RPBE": [-0.3, 1.9, 3.4], "range": [2.2, 1.8, 1.5], "range_without_RPBE": [0.6, 0.5, 0.4]}}, "from_the_gas": {"about": "Of an ideal gas that is trapped at every collision, and then either leaves or takes this step, on 15 sites a nm².", "collisions_per_site_and_s_at_10_Pa": [4600.0, 4200.0, 3900.0], "log10_chance_per_collision": {"rev-vdW-DF2": [-3.6, -3.6, -3.6], "r²SCAN+rVV10": [-5.0, -4.8, -4.6], "optB88-vdW": [-2.9, -3.0, -3.1], "RPBE": [-14.3, -12.4, -11.1], "range": [11.4, 9.4, 8.0], "range_without_RPBE": [2.1, 1.8, 1.5]}}}, "in_rev-vdW-DF2": {"apart": {"SiBr3Cl*": "no bond to the slab", "Br*": "Br to 1 Si and 1 Ti", "SiBr2Cl*": "Si to 1 Si and 1 Ti"}, "along_the_path": {"before": {"eV_against_the_top_on_the_structures_mesh": -0.32, "parting_Si2–Br3_Å": 2.21, "bonded": "no bond to the slab"}, "top": {"eV_against_the_top_on_the_structures_mesh": 0.0, "parting_Si2–Br3_Å": 2.44, "bonded": "Br to 1 Ti"}, "after": {"eV_against_the_top_on_the_structures_mesh": -0.97, "parting_Si2–Br3_Å": 3.83, "bonded": "Si to 1 Si; Br to 1 Si and 1 Ti; Br to 1 Ti"}}, "at_the_top": {"bonds_to_the_slab_Å": {"Br3–Ti(s)": [2.75]}, "own_bonds_Å": {"Cl1–Si2": 2.08, "Si2–Br3": 2.44, "Si2–Br4": 2.25, "Si2–Br5": 2.25}, "bader_charge_e": -0.33, "bader_charges_e": {"Cl1": -0.71, "Si2": 2.1, "Br3": -0.5, "Br4": -0.61, "Br5": -0.61}, "work_function_eV": {"clean": 4.68, "with_it": 5.02}, "d_band_centre_of_the_bonded_atoms_when_clean_eV": 1.13, "largest_move_of_a_slab_atom_Å": 0.12, "wavenumbers_cm-1": "67i 12 19 37 46 47 73 86 109 144 149 185 359 430 485", "structure_Å": "Cl1 0.00 0.00 4.86; Si2 0.32 0.70 2.94; Br3 -0.83 -1.17 1.87; Br4 2.57 0.87 2.85; Br5 -0.75 2.69 2.95; Ti(s) -0.80 -1.04 -0.88"}}, "notes": ["SiBr3Cl* is taken as it lands from the gas, with no full bond from its Si to the slab. A form with one may be much lower, and may be the one in which it lands on another face.", "In RPBE the reactant lies above the free molecule at this structure, so that method's rates here mean little."], "run_times": ["a search for a fragment's poses with the learned potential PET-MAD (77 atoms): 556 s on 16 vCPUs (AMD EPYC).", "a search for a step's saddles with the learned potential PET-MAD (77 atoms): 2,134 s on 16 vCPUs (AMD EPYC).", "rev-vdW-DF2 search for a saddle and its ends in our DFT code, with the learned potential PET-MAD choosing the steps, 2 runs (77 atoms): 522 to 655 s each on 16 vCPUs (AMD EPYC).", "rev-vdW-DF2 relaxation of a slab in our DFT code (72 atoms): 25 s on 16 vCPUs (AMD EPYC).", "rev-vdW-DF2 single point on a slab in our DFT code, with a search for lower electronic states, 3 runs (72 to 77 atoms): 14 to 281 s each on 16 vCPUs (AMD EPYC).", "r²SCAN+rVV10 single point on a slab in our DFT code, with a search for lower electronic states, 2 runs (72 to 77 atoms): 85 to 156 s each on 16 vCPUs (AMD EPYC).", "optB88-vdW single point on a slab in our DFT code, with a search for lower electronic states, 2 runs (72 to 77 atoms): 27 to 42 s each on 16 vCPUs (AMD EPYC).", "RPBE single point on a slab in our DFT code, with a search for lower electronic states, 2 runs (72 to 77 atoms): 19 to 44 s each on 16 vCPUs (AMD EPYC).", "searches for saddles and their ends with a learned potential, and not DFT (77 atoms): 17 s on one shared H100.", "rev-vdW-DF2 force constants of an adsorbate by finite differences in our DFT code (77 atoms): 530 s on 16 vCPUs (AMD EPYC)."]}